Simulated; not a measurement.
{"material": "ZrIr₃ on SiGe(110)", "family": "metallic compounds on silicon and germanium", "design": {"semiconductor": "SiGe", "face": "(110)", "contact": "ZrIr3"}, "name": "ZrIr₃ on SiGe(110)", "semiconductor": "SiGe", "semiconductor_face": "(110)", "contact": "ZrIr3", "contact_structure": "relaxed from COD 1523584", "contact_space_group": "Pm-3m", "spin": "none, so any magnetic order is left out", "terminating_element": null, "segregated_element": null, "method": "Periodic cells of alternating semiconductor and contact, each with two interfaces and its own orientation of the contact, which takes the strain. The learned potential PET-MAD chose each cell's endings and arrangement. Our DFT code then relaxed all but the semiconductor's middle in r²SCAN (PAW, 480 eV). A barrier joins r²SCAN's Fermi level to the bulk's HSE06 band edges through the electrostatic potential in that middle, with spin–orbit coupling in the valence edge. It and the interface energy are means of the cell's two interfaces. The interface energy is against the bulk semiconductor and the strained contact, whose strain energy is the learned potential's, at the chemical potentials given, which are in the middle of any range that is left free, and against the pure element for any added atoms. That with no reservoir has each cell at the potentials that favour it least, of those that the two crystals allow. A relaxation has settled once its forces are under 0.12 eV/Å and the next step promises under 0.03 eV, or once they are under 0.35 eV/Å and two steps have gained under 0.03 eV.", "check_against_measurements": {"summary": "This method failed its comparison with measurements on such contacts. Against published barriers of 12 compound contacts on Si and Ge, half of them sputtered nitrides and most with one reading, it was 0.30 eV off (root mean square). The difference between two contacts was 0.36 eV off, which is worse than the 0.26 eV of predicting none, and had the right sign in only 7 of 18 pairs that differ by 0.2 eV or more. Three of the nitrides, including the worst miss, had an amorphous layer at the interface, which the calculation lacks, but it fails without them too. SiGe and interface energies are unchecked. So these values are this method's, and aren't known to be a real contact's.", "properties": {}}, "notes": ["every interface is clean and at 0 K; the search lets the outer 3 to 4 Å of each crystal mix, which for a reactive metal can take up most or all of the contact, as that may be only 11 Å thick", "the search is short and can miss the lowest arrangement, and the barriers have no image lowering or band bending", "the k-mesh is shifted to leave out the zone's centre, so states at a band's very edge aren't sampled; a negative barrier means that the Fermi level lies in the band, and its size is rough", "VASP supplied the band edges' small steps from the k-mesh to the true extrema, and the spin–orbit shift", "SiGe is an ordered crystal, which stands for the alloy with equal parts"], "caution": "Some of these results are doubtful; see the notes after them.", "electron_barrier_eV": 0.6, "hole_barrier_eV": 0.44, "hse06_band_gap_eV": 1.03, "interface_energy_J_per_m2": -0.08, "interface_energy_with_no_reservoir_J_per_m2": 0.18, "values_are": "means over the cells", "cells_without_a_result": 0, "barrier_standard_error_eV": 0.1, "barrier_standard_error_is": "from the 0.14 eV by which such a contact's cells usually scatter", "chemical_potentials_against_the_elements_eV": {"Si": 0.01, "Ge": 0.01, "Zr": -1.62, "Ir": -0.53}, "cells": [{"contact_face": "(110)", "contact_strains_percent": [-0.9, -0.9], "area_angstrom2": 43.5, "formula": "Ge24Ir28Si24Zr10", "electron_barrier_eV": 0.54, "hole_barrier_eV": 0.49, "interface_energy_J_per_m2": -0.19, "k_mesh": [4, 4, 1], "largest_force_eV_per_angstrom": 0.065, "relaxation_settled": true, "thickest_mixed_layer_angstrom": 0.5, "contact_atoms": 38, "contact_atoms_over_3.6_angstrom_from_the_semiconductors": 20, "structure_from_the_learned_potential": {"lattice_angstrom": [[3.921, 5.545, 0.0], [-3.921, 5.545, 0.0], [-1.98, 1.373, 36.354]], "species": ["Zr", "Zr", "Ir", "Ir", "Ir", "Ir", "Ir", "Ir", "Zr", "Zr", "Ir", "Ir", "Ge", "Ge", "Ge", "Ge", "Si", "Si", "Si", "Si", "Ge", "Ge", "Si", "Si", "Ge", "Ge", "Si", "Si", "Ge", "Ge", "Si", "Si", "Ge", "Ge", "Si", "Si", "Ge", "Ge", "Si", "Si", "Ge", "Ge", "Si", "Si", "Ge", "Ge", "Si", "Si", "Ge", "Ge", "Si", "Si", "Ge", "Ge", "Ge", "Ge", "Si", "Si", "Ir", "Ir", "Si", "Si", "Ir", "Ir", "Zr", "Zr", "Ir", "Ir", "Ir", "Ir", "Ir", "Ir", "Zr", "Zr", "Ir", "Ir", "Ir", "Ir", "Zr", "Zr", "Ir", "Ir", "Ir", "Ir", "Ir", "Ir"], "cartesian_positions_angstrom": [[1.968, 8.229, -15.173], [-1.953, 8.229, -15.173], [-1.951, 5.45, -15.137], [1.969, 5.45, -15.137], [0.006, 1.321, -13.76], [0.006, 6.866, -13.76], [0.008, 4.092, -13.754], [0.008, 9.636, -13.754], [1.968, 5.521, -12.411], [-1.953, 5.521, -12.411], [1.965, 8.225, -12.197], [-1.955, 8.225, -12.197], [0.006, 9.199, -11.246], [0.006, 3.655, -11.246], [1.968, 7.034, -9.948], [-1.953, 7.034, -9.948], [0.006, 11.122, -9.768], [0.006, 5.578, -9.768], [1.966, 8.317, -7.887], [-1.955, 8.317, -7.887], [0.007, 9.713, -7.823], [0.007, 4.168, -7.823], [-3.919, 5.551, -5.87], [0.002, 5.551, -5.87], [-1.957, 6.937, -5.902], [1.964, 6.937, -5.902], [-1.96, 8.317, -3.921], [-1.96, 2.772, -3.921], [0.0, 9.703, -3.921], [0.0, 4.158, -3.921], [0.0, 0.0, -1.96], [0.0, 5.545, -1.96], [-1.96, 6.931, -1.96], [1.96, 6.931, -1.96], [-1.96, 8.317, 0.0], [-1.96, 2.772, 0.0], [0.0, 9.703, 0.0], [0.0, 4.158, 0.0], [-3.921, 5.545, 1.96], [0.0, 5.545, 1.96], [-1.96, 6.931, 1.96], [1.96, 6.931, 1.96], [1.96, 2.772, 3.921], [-1.96, 2.772, 3.921], [0.0, 9.703, 3.921], [0.0, 4.158, 3.921], [-3.924, 5.579, 5.875], [-0.004, 5.49, 5.941], [-1.937, 6.911, 5.859], [1.932, 6.91, 5.859], [-2.015, 2.795, 7.765], [2.007, 2.798, 7.763], [-0.003, 9.793, 7.84], [-0.004, 4.065, 7.929], [-1.292, 7.31, 9.795], [1.296, 7.306, 9.799], [-0.009, 10.757, 10.124], [-0.011, 4.967, 10.195], [1.973, 5.482, 11.309], [-1.993, 5.493, 11.31], [-2.015, 3.123, 11.696], [1.998, 3.111, 11.699], [-0.01, 4.003, 12.585], [-0.009, 9.613, 12.717], [-0.013, 1.282, 12.842], [-0.006, 6.821, 12.854], [-1.953, 5.451, 14.144], [1.935, 5.45, 14.146], [-1.969, 8.218, 14.18], [1.948, 8.219, 14.18], [-0.008, 1.289, 15.558], [-0.009, 6.838, 15.563], [-0.012, 4.061, 15.585], [-0.012, 9.608, 15.595], [1.946, 5.44, 16.978], [-1.968, 5.439, 16.977], [-1.974, 8.21, 16.984], [1.952, 8.21, 16.984], [-0.012, 1.284, 18.382], [-0.013, 6.83, 18.384], [-0.009, 4.058, 18.384], [-0.009, 9.602, 18.386], [-1.972, 8.211, 19.794], [1.949, 8.211, 19.794], [-1.972, 5.444, 19.786], [1.949, 5.444, 19.786]]}, "structure_relaxed_in_r2scan": {"lattice_angstrom": [[3.921, 5.545, 0.0], [-3.921, 5.545, 0.0], [-1.979, 1.393, 36.328]], "species": ["Zr", "Zr", "Ir", "Ir", "Ir", "Ir", "Ir", "Ir", "Zr", "Zr", "Ir", "Ir", "Ge", "Ge", "Ge", "Ge", "Si", "Si", "Si", "Si", "Ge", "Ge", "Si", "Si", "Ge", "Ge", "Si", "Si", "Ge", "Ge", "Si", "Si", "Ge", "Ge", "Si", "Si", "Ge", "Ge", "Si", "Si", "Ge", "Ge", "Si", "Si", "Ge", "Ge", "Si", "Si", "Ge", "Ge", "Si", "Si", "Ge", "Ge", "Ge", "Ge", "Si", "Si", "Ir", "Ir", "Si", "Si", "Ir", "Ir", "Zr", "Zr", "Ir", "Ir", "Ir", "Ir", "Ir", "Ir", "Zr", "Zr", "Ir", "Ir", "Ir", "Ir", "Zr", "Zr", "Ir", "Ir", "Ir", "Ir", "Ir", "Ir"], "cartesian_positions_angstrom": [[1.968, 8.207, -15.136], [-1.953, 8.206, -15.14], [-1.952, 5.434, -15.112], [1.968, 5.433, -15.112], [0.008, 1.308, -13.741], [0.007, 6.852, -13.741], [0.008, 4.082, -13.732], [0.007, 9.627, -13.732], [1.968, 5.512, -12.384], [-1.953, 5.512, -12.383], [1.968, 8.218, -12.204], [-1.953, 8.218, -12.204], [0.007, 9.209, -11.252], [0.008, 3.664, -11.252], [1.966, 7.049, -9.924], [-1.954, 7.05, -9.924], [0.007, 11.129, -9.753], [0.005, 5.584, -9.752], [1.965, 8.331, -7.871], [-1.956, 8.331, -7.872], [0.005, 9.726, -7.81], [0.004, 4.182, -7.81], [-3.918, 5.553, -5.858], [0.002, 5.554, -5.858], [-1.958, 6.941, -5.9], [1.963, 6.941, -5.9], [-1.96, 8.317, -3.921], [-1.96, 2.772, -3.921], [0.0, 9.703, -3.921], [0.0, 4.158, -3.921], [0.0, 0.0, -1.96], [0.0, 5.545, -1.96], [-1.96, 6.931, -1.96], [1.96, 6.931, -1.96], [-1.96, 8.317, 0.0], [-1.96, 2.772, 0.0], [0.0, 9.703, 0.0], [0.0, 4.158, 0.0], [-3.921, 5.545, 1.96], [0.0, 5.545, 1.96], [-1.96, 6.931, 1.96], [1.96, 6.931, 1.96], [1.96, 2.772, 3.921], [-1.96, 2.772, 3.921], [0.0, 9.703, 3.921], [0.0, 4.158, 3.921], [-3.923, 5.588, 5.853], [-0.003, 5.501, 5.933], [-1.94, 6.917, 5.851], [1.935, 6.916, 5.851], [-2.01, 2.789, 7.762], [2.001, 2.791, 7.76], [-0.004, 9.795, 7.81], [-0.006, 4.076, 7.926], [-1.286, 7.288, 9.788], [1.276, 7.287, 9.791], [-0.008, 10.808, 10.052], [-0.01, 4.945, 10.19], [1.997, 5.444, 11.26], [-2.015, 5.45, 11.262], [-2.028, 3.115, 11.71], [2.008, 3.108, 11.711], [-0.01, 4.014, 12.578], [-0.01, 9.622, 12.748], [-0.012, 1.27, 12.826], [-0.008, 6.812, 12.858], [-1.955, 5.44, 14.128], [1.935, 5.439, 14.128], [-1.975, 8.203, 14.158], [1.954, 8.204, 14.157], [-0.01, 1.286, 15.551], [-0.01, 6.834, 15.558], [-0.01, 4.059, 15.589], [-0.01, 9.602, 15.596], [1.95, 5.449, 16.972], [-1.972, 5.449, 16.972], [-1.97, 8.22, 16.985], [1.949, 8.22, 16.985], [-0.011, 1.287, 18.383], [-0.011, 6.831, 18.392], [-0.01, 4.061, 18.382], [-0.01, 9.605, 18.387], [-1.971, 8.208, 19.79], [1.949, 8.208, 19.79], [-1.974, 5.427, 19.769], [1.952, 5.427, 19.769]]}}, {"contact_face": "(110)", "contact_strains_percent": [-0.9, -0.9], "area_angstrom2": 65.2, "formula": "Ge36Ir40Si39Zr15", "electron_barrier_eV": 0.65, "hole_barrier_eV": 0.38, "interface_energy_J_per_m2": 0.02, "rough_electron_barriers_at_the_semiconductors_upper_and_lower_faces_from_the_field_in_its_middle_eV": [0.78, 0.52], "depth_of_the_deepest_atom_whose_bonding_differs_from_the_bulks_angstrom": 3.9, "k_mesh": [4, 4, 1], "largest_force_eV_per_angstrom": 0.072, "relaxation_settled": true, "thickest_mixed_layer_angstrom": 2.3, "contact_atoms": 55, "contact_atoms_over_3.6_angstrom_from_the_semiconductors": 28, "structure_from_the_learned_potential": {"lattice_angstrom": [[3.921, 5.545, 0.0], [-7.841, 5.545, 0.0], [5.279, -0.727, 37.138]], "species": ["Zr", "Zr", "Zr", "Ir", "Ir", "Ir", "Ir", "Ir", "Ir", "Ir", "Ir", "Ir", "Zr", "Zr", "Zr", "Ir", "Ir", "Si", "Si", "Si", "Si", "Ir", "Ge", "Ge", "Ge", "Si", "Si", "Si", "Ge", "Si", "Ge", "Ge", "Si", "Si", "Si", "Ge", "Ge", "Ge", "Si", "Si", "Si", "Ge", "Ge", "Ge", "Si", "Si", "Si", "Ge", "Ge", "Ge", "Si", "Si", "Si", "Ge", "Ge", "Ge", "Si", "Si", "Si", "Ge", "Ge", "Ge", "Si", "Si", "Si", "Ge", "Ge", "Ge", "Si", "Si", "Si", "Ge", "Ge", "Ge", "Ge", "Si", "Si", "Si", "Ge", "Ge", "Si", "Ge", "Ge", "Ge", "Si", "Si", "Ir", "Ge", "Ge", "Ir", "Si", "Ge", "Si", "Si", "Ir", "Si", "Ir", "Zr", "Zr", "Zr", "Ir", "Ir", "Ir", "Ir", "Ir", "Ir", "Ir", "Ir", "Ir", "Zr", "Zr", "Zr", "Ir", "Ir", "Ir", "Ir", "Ir", "Ir", "Zr", "Zr", "Zr", "Ir", "Ir", "Ir", "Ir", "Ir", "Ir", "Ir", "Ir", "Ir"], "cartesian_positions_angstrom": [[-6.878, 6.626, -14.977], [-0.326, 4.744, -14.996], [-1.644, 8.47, -14.968], [-2.955, 3.823, -14.934], [2.291, 5.669, -14.934], [-4.253, 7.571, -14.902], [0.361, 7.072, -13.605], [-2.344, 6.111, -13.581], [-4.895, 5.285, -13.543], [-1.028, 2.445, -13.562], [-3.615, 9.847, -13.504], [1.676, 3.376, -13.5], [-3.124, 3.82, -12.152], [2.259, 5.692, -12.174], [-4.096, 7.564, -12.146], [-0.403, 4.769, -11.982], [-6.826, 6.61, -11.872], [-1.174, 7.126, -11.865], [-2.072, 9.823, -11.721], [-0.808, 2.559, -11.208], [1.395, 3.31, -11.082], [-1.159, 8.502, -9.933], [-0.462, 5.89, -9.756], [-2.589, 1.984, -9.735], [-6.233, 5.641, -9.594], [-5.854, 9.271, -8.859], [-2.677, 8.0, -8.096], [-4.985, 7.234, -8.195], [-3.823, 10.121, -7.945], [-1.961, 2.937, -7.69], [-0.084, 4.4, -7.842], [-4.078, 4.042, -7.866], [-3.97, 5.441, -5.884], [-7.83, 5.628, -5.845], [-0.036, 5.657, -5.844], [-2.065, 6.953, -5.946], [-5.816, 6.918, -5.892], [1.972, 6.973, -5.847], [-1.96, 8.317, -3.921], [-5.881, 8.317, -3.921], [-1.96, 2.772, -3.921], [-3.921, 4.158, -3.921], [-3.921, 9.703, -3.921], [0.0, 4.158, -3.921], [-3.921, 5.545, -1.96], [0.0, 0.0, -1.96], [0.0, 5.545, -1.96], [-1.96, 6.931, -1.96], [-5.881, 6.931, -1.96], [1.96, 6.931, -1.96], [-1.96, 8.317, 0.0], [-5.881, 8.317, 0.0], [-1.96, 2.772, 0.0], [-3.921, 4.158, 0.0], [-3.921, 9.703, 0.0], [0.0, 4.158, 0.0], [-3.921, 5.545, 1.96], [-7.841, 5.545, 1.96], [0.0, 5.545, 1.96], [-1.96, 6.931, 1.96], [-5.881, 6.931, 1.96], [1.96, 6.931, 1.96], [-1.96, 8.317, 3.921], [1.96, 2.772, 3.921], [-1.96, 2.772, 3.921], [-3.921, 4.158, 3.921], [-3.921, 9.703, 3.921], [0.0, 4.158, 3.921], [-3.9, 5.513, 5.936], [-7.871, 5.584, 5.82], [-0.012, 5.513, 5.933], [-1.955, 6.935, 5.914], [-5.867, 6.89, 5.849], [1.928, 6.933, 5.868], [-3.955, 9.745, 7.722], [-1.968, 8.423, 7.824], [-5.869, 8.277, 7.785], [-1.958, 2.726, 7.852], [0.007, 4.131, 7.916], [-3.856, 4.181, 7.965], [-3.988, 11.006, 9.76], [1.932, 6.934, 9.849], [-6.072, 7.068, 9.853], [-2.71, 7.54, 9.917], [0.135, 5.233, 10.108], [-3.73, 5.356, 10.136], [-5.781, 5.016, 11.204], [-4.059, 9.126, 11.329], [1.038, 3.338, 11.362], [-1.752, 5.67, 11.499], [-1.858, 3.115, 11.633], [-0.791, 8.314, 11.655], [-6.963, 6.092, 12.929], [-2.135, 7.096, 13.436], [-0.386, 2.372, 13.454], [-1.123, 4.68, 13.531], [-2.844, 9.411, 13.587], [-4.11, 4.982, 13.654], [0.937, 6.808, 13.716], [-5.488, 8.682, 13.85], [3.004, 5.469, 15.04], [-6.11, 6.341, 15.121], [-0.896, 8.218, 15.17], [0.445, 4.521, 15.205], [-2.291, 3.54, 15.205], [-3.59, 7.25, 15.222], [1.038, 6.783, 16.51], [-4.206, 4.974, 16.511], [-5.501, 8.659, 16.575], [-0.275, 2.176, 16.566], [-2.904, 9.601, 16.572], [-1.585, 5.88, 16.573], [-6.163, 6.355, 17.974], [0.372, 4.491, 17.978], [-0.931, 8.187, 17.956], [2.986, 5.423, 17.955], [-2.233, 3.568, 17.969], [-3.539, 7.273, 17.979], [1.028, 6.813, 19.367], [-4.202, 4.951, 19.353], [-5.51, 8.663, 19.384], [-0.279, 2.194, 19.386], [-1.587, 5.881, 19.356], [-2.893, 9.576, 19.362], [2.988, 5.427, 20.767], [-2.237, 3.582, 20.779], [-3.548, 7.258, 20.769], [0.372, 4.513, 20.786], [-0.929, 8.189, 20.781], [-6.162, 6.334, 20.759]]}, "structure_relaxed_in_r2scan": {"lattice_angstrom": [[3.921, 5.545, 0.0], [-7.841, 5.545, 0.0], [5.273, -0.742, 37.108]], "species": ["Zr", "Zr", "Zr", "Ir", "Ir", "Ir", "Ir", "Ir", "Ir", "Ir", "Ir", "Ir", "Zr", "Zr", "Zr", "Ir", "Ir", "Si", "Si", "Si", "Si", "Ir", "Ge", "Ge", "Ge", "Si", "Si", "Si", "Ge", "Si", "Ge", "Ge", "Si", "Si", "Si", "Ge", "Ge", "Ge", "Si", "Si", "Si", "Ge", "Ge", "Ge", "Si", "Si", "Si", "Ge", "Ge", "Ge", "Si", "Si", "Si", "Ge", "Ge", "Ge", "Si", "Si", "Si", "Ge", "Ge", "Ge", "Si", "Si", "Si", "Ge", "Ge", "Ge", "Si", "Si", "Si", "Ge", "Ge", "Ge", "Ge", "Si", "Si", "Si", "Ge", "Ge", "Si", "Ge", "Ge", "Ge", "Si", "Si", "Ir", "Ge", "Ge", "Ir", "Si", "Ge", "Si", "Si", "Ir", "Si", "Ir", "Zr", "Zr", "Zr", "Ir", "Ir", "Ir", "Ir", "Ir", "Ir", "Ir", "Ir", "Ir", "Zr", "Zr", "Zr", "Ir", "Ir", "Ir", "Ir", "Ir", "Ir", "Zr", "Zr", "Zr", "Ir", "Ir", "Ir", "Ir", "Ir", "Ir", "Ir", "Ir", "Ir"], "cartesian_positions_angstrom": [[-6.863, 6.635, -14.963], [-0.323, 4.743, -14.983], [-1.632, 8.473, -14.966], [-2.954, 3.826, -14.898], [2.295, 5.674, -14.898], [-4.24, 7.575, -14.87], [0.361, 7.06, -13.579], [-2.332, 6.107, -13.541], [-4.884, 5.289, -13.499], [-1.0, 2.453, -13.521], [-3.603, 9.866, -13.49], [1.666, 3.385, -13.445], [-3.129, 3.801, -12.148], [2.263, 5.706, -12.144], [-4.071, 7.574, -12.166], [-0.38, 4.763, -11.988], [-6.831, 6.627, -11.852], [-1.164, 7.113, -11.84], [-2.075, 9.834, -11.71], [-0.812, 2.565, -11.195], [1.41, 3.313, -11.064], [-1.142, 8.545, -9.896], [-0.424, 5.901, -9.765], [-2.57, 1.973, -9.712], [-6.233, 5.614, -9.59], [-5.856, 9.266, -8.843], [-2.712, 7.984, -8.119], [-5.007, 7.21, -8.202], [-3.825, 10.108, -7.956], [-1.91, 2.901, -7.665], [-0.08, 4.413, -7.838], [-3.997, 4.041, -7.892], [-3.99, 5.455, -5.872], [-7.831, 5.608, -5.846], [-0.037, 5.647, -5.829], [-2.072, 6.952, -5.956], [-5.833, 6.93, -5.903], [1.978, 6.954, -5.824], [-1.96, 8.317, -3.921], [-5.881, 8.317, -3.921], [-1.96, 2.772, -3.921], [-3.921, 4.158, -3.921], [-3.921, 9.703, -3.921], [0.0, 4.158, -3.921], [-3.921, 5.545, -1.96], [0.0, 0.0, -1.96], [0.0, 5.545, -1.96], [-1.96, 6.931, -1.96], [-5.881, 6.931, -1.96], [1.96, 6.931, -1.96], [-1.96, 8.317, 0.0], [-5.881, 8.317, 0.0], [-1.96, 2.772, 0.0], [-3.921, 4.158, 0.0], [-3.921, 9.703, 0.0], [0.0, 4.158, 0.0], [-3.921, 5.545, 1.96], [-7.841, 5.545, 1.96], [0.0, 5.545, 1.96], [-1.96, 6.931, 1.96], [-5.881, 6.931, 1.96], [1.96, 6.931, 1.96], [-1.96, 8.317, 3.921], [1.96, 2.772, 3.921], [-1.96, 2.772, 3.921], [-3.921, 4.158, 3.921], [-3.921, 9.703, 3.921], [0.0, 4.158, 3.921], [-3.894, 5.531, 5.916], [-7.87, 5.581, 5.815], [-0.005, 5.528, 5.919], [-1.95, 6.947, 5.914], [-5.871, 6.888, 5.832], [1.935, 6.942, 5.861], [-3.961, 9.747, 7.728], [-1.956, 8.434, 7.828], [-5.871, 8.28, 7.745], [-1.961, 2.745, 7.828], [0.012, 4.145, 7.91], [-3.852, 4.225, 7.958], [-4.013, 11.034, 9.738], [1.903, 6.948, 9.825], [-6.05, 7.03, 9.784], [-2.645, 7.592, 9.962], [0.141, 5.213, 10.111], [-3.725, 5.373, 10.168], [-5.779, 5.012, 11.187], [-4.069, 9.16, 11.313], [1.083, 3.289, 11.314], [-1.747, 5.668, 11.508], [-1.844, 3.129, 11.596], [-0.782, 8.322, 11.738], [-6.964, 6.048, 12.948], [-2.169, 7.055, 13.452], [-0.39, 2.357, 13.387], [-1.124, 4.66, 13.531], [-2.845, 9.352, 13.548], [-4.109, 4.994, 13.664], [0.903, 6.81, 13.723], [-5.476, 8.681, 13.837], [3.01, 5.481, 14.976], [-6.123, 6.334, 15.103], [-0.904, 8.206, 15.135], [0.442, 4.503, 15.185], [-2.287, 3.53, 15.183], [-3.595, 7.255, 15.231], [1.048, 6.767, 16.486], [-4.206, 4.96, 16.497], [-5.502, 8.653, 16.557], [-0.274, 2.166, 16.564], [-2.902, 9.592, 16.57], [-1.584, 5.868, 16.587], [-6.167, 6.337, 17.978], [0.376, 4.481, 17.967], [-0.931, 8.183, 17.949], [2.98, 5.411, 17.956], [-2.241, 3.558, 17.961], [-3.55, 7.265, 17.972], [1.031, 6.802, 19.36], [-4.196, 4.944, 19.348], [-5.511, 8.651, 19.382], [-0.279, 2.185, 19.359], [-1.583, 5.87, 19.36], [-2.888, 9.567, 19.352], [2.992, 5.413, 20.752], [-2.246, 3.577, 20.775], [-3.547, 7.251, 20.743], [0.372, 4.504, 20.768], [-0.924, 8.18, 20.746], [-6.15, 6.323, 20.753]]}}], "notes_on_the_results": {"notes": ["in 1 of its 2 cells the two crystals have mixed, so the interface isn't abrupt: the barrier there is that of the mixed layer found, and not of the contact's own crystal and face, and the interface energy includes the heat of that reaction, as far as this thin cell and short search let it go", "the search could add or remove atoms at the chemical potentials given, as if from a reservoir, and the interface energy includes what that gained; had the two crystals been their only source, with pure elements left over, the same cells would give 0.18 J/m², or less if those elements reacted in turn"]}, "run_times": ["structure search with the learned potential PET-MAD, 3 runs (86 to 138 atoms): 775 to 1,061 s each on 16 vCPUs (AMD EPYC).", "r²SCAN relaxation in our DFT code, 2 runs (86 to 130 atoms): 57 to 391 s each on 16 vCPUs (AMD EPYC, Intel Xeon).", "r²SCAN single point in our DFT code (86 atoms): 329 s on 16 vCPUs (Intel Xeon).", "r²SCAN single point in our DFT code (130 atoms): 193 s on 16 vCPUs (AMD EPYC)."]}